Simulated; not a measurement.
{"material": "amorphous SiO₂/largely crystalline HfO₂ with an oxide layer of 75% Na and 25% Mo", "family": "dipole layers between amorphous silica and largely crystalline hafnia", "design": {"dopant": "Na", "codopant": "Mo", "share": 25}, "added_cations_1e14_per_cm2": {"Mo": 1.81, "Na": 5.44}, "method": "Learned potentials made this structure. NEP89 quenched the two films, and PET-MAD relaxed them, and then, with every mass set to 25 u, melted the middle of the stack at 5000 K, held it at 3200 K for 4.5 ps, cooled it to 1400 K in 9 ps and then to 100 K, and relaxed it. r²SCAN at 500 eV (PAW, Γ point, dipole correction) then relaxed it for up to 12 steps, towards 0.12 eV/Å. Atoms tagged 0 stayed where the potentials put them, and those tagged 2 moved as one body. The undoped stacks' and crystalline oxides' values were calculated beforehand in the DFT code, with the same PAW files. A threshold shift is the vacuum step of a blank, which is the same stack with a layer of HfO₂, less this stack's.", "check_against_measurements": "This method missed its check: for six elements, differences between mean shifts were 0.32 V off, where 0.25 was allowed and predicting no change gives 0.44. That supports a large change's direction, and not its size. The other quantities are unchecked. No measured shift was compared for Mo. No measured shift was compared for Na.", "limits": "There is no silicon channel, gate metal or fixed charge, and the layer was put at the interface by hand. The potentials have no explicit long-range electrostatics. PET-MAD's energies favour large dipoles more than r²SCAN's do, so it probably exaggerates differences between layers. The slab's free faces can set its gap. The melt's height is fixed by an assumed volume for each oxide, which the added thickness mostly repeats.", "note": "This is one small glass. Its step scatters from glass to glass by 0.6 to 1.2 V, depending on the layer, so only the mean of many is a prediction. A state's shares are as the DFT code divides it among the atoms, and another division would give other shares.", "zero_of_the_shifts": "The blank only adds HfO₂ to HfO₂, which should shift nothing, yet its vacuum step lies 0.26 ± 0.05 V from that of the stack with no layer, for an unknown cause. So the zero of these shifts is unsure by about that much, and those from the blank were mostly more negative than the measured ones.", "threshold_shift_of_all_cells_V": {"mean": -1.388, "standard_error": 0.07, "cells": 127, "mean_from_the_stack_with_no_layer": -1.122}, "r2SCAN": {"vacuum_step_hafnia_less_silica_eV": -0.167, "slab_gap_eV": 2.794, "highest_filled_state_shares": {"Si": 0.0, "O": 0.91, "Hf": 0.07, "Mo": 0.0, "Na": 0.02}, "lowest_empty_state_shares": {"Si": 0.0, "O": 0.39, "Hf": 0.04, "Mo": 0.57, "Na": 0.01}, "threshold_shift_V": -1.377, "largest_force_left_eV_per_angstrom": 0.115, "dopants": {"Mo": {"effective_coordination_number": 4.16, "oxygen_bond_angstrom": 1.792, "share_of_its_oxygens_on_Si": 0.0, "share_of_its_oxygens_on_Hf": 0.67}, "Na": {"effective_coordination_number": 4.21, "oxygen_bond_angstrom": 2.407, "share_of_its_oxygens_on_Si": 0.17, "share_of_its_oxygens_on_Hf": 0.75}}, "Si_O_Si_bridges": 48, "oxygens_on_one_Si": 1, "O_O_bonds": 0}, "structure_from_the_learned_potentials": {"cell_angstrom": [10.5, 10.5, 29.0], "elements": "Si O Si Si Si O O O O Si O O Si O O O O O Si O O Si O O Si Si O Si O Si O O O O Si O O Si O Si O O O Si Si O Si Si Si O Si O O O Si O O O O O O O O Si O O O O O Si O O Hf O Hf O O O O O O Hf O O O Hf Hf O Hf O O Hf Hf Hf O O Hf O Hf O O Hf Hf Hf O Hf O O O Hf O O Hf Hf Hf O O O O O O Hf O O Hf O O O O O O O O O O Hf O O Hf Hf O O O O Mo O O O O O Na Na Mo O O Na Na O Na Na O", "tags": "00001001110001000001110011011001110110111000011011000011100110111100100022121212221221212222211121112112212222112212212112211122222111111211111111111111111111111", "positions_angstrom": [[8.664, 9.329, 6.356], [10.185, 8.838, 6.295], [7.684, 6.596, 6.209], [7.259, 2.282, 8.634], [7.928, 8.836, 11.722], [2.057, 10.131, 6.277], [5.978, 1.662, 7.841], [2.752, 5.467, 11.331], [4.478, 7.384, 12.069], [2.804, 2.385, 9.175], [9.453, 3.037, 5.362], [3.985, 9.291, 7.752], [4.941, 5.082, 6.382], [10.168, 10.38, 9.578], [10.035, 4.465, 7.611], [1.264, 8.725, 8.34], [8.048, 9.364, 7.876], [1.68, 3.224, 8.408], [7.469, 8.053, 8.675], [3.763, 9.842, 12.668], [3.602, 7.287, 9.605], [2.194, 9.988, 12.224], [6.226, 5.941, 5.866], [8.746, 0.332, 5.745], [5.263, 4.358, 9.282], [3.988, 6.382, 10.898], [8.416, 2.32, 7.519], [9.205, 0.759, 10.539], [4.181, 3.189, 9.421], [5.539, 1.998, 6.295], [4.389, 0.881, 6.025], [0.446, 6.13, 12.46], [0.193, 8.057, 10.852], [7.907, 1.445, 9.846], [3.386, 0.126, 7.066], [2.246, 2.076, 10.629], [0.501, 4.888, 10.083], [2.026, 5.938, 6.229], [8.601, 10.304, 11.683], [4.911, 8.965, 11.912], [6.773, 3.717, 9.27], [6.88, 1.986, 5.372], [7.811, 8.13, 5.607], [4.512, 8.522, 9.053], [0.859, 4.606, 8.525], [10.116, 1.914, 11.236], [1.13, 2.138, 11.774], [1.22, 8.806, 6.719], [1.202, 5.077, 11.55], [5.243, 5.37, 10.556], [9.922, 4.499, 5.982], [8.8, 5.603, 5.586], [1.813, 5.718, 7.83], [5.887, 7.891, 8.534], [0.048, 7.74, 12.666], [1.176, 3.65, 12.384], [6.45, 9.039, 12.382], [4.932, 5.23, 7.985], [3.539, 5.602, 5.763], [2.047, 9.835, 10.615], [1.617, 0.939, 12.765], [0.9, 5.006, 5.466], [4.862, 9.436, 10.348], [0.76, 9.163, 9.834], [7.808, 8.136, 10.242], [8.873, 7.889, 12.593], [4.967, 3.49, 6.071], [1.839, 7.519, 5.976], [1.245, 8.915, 12.958], [8.409, 1.913, 5.948], [7.998, 6.759, 7.823], [3.024, 1.074, 8.31], [6.163, 5.237, 22.112], [7.275, 3.487, 21.822], [5.082, 0.042, 19.543], [9.996, 10.484, 21.624], [8.269, 5.74, 19.236], [7.605, 1.738, 23.636], [8.44, 6.549, 16.565], [4.796, 1.734, 23.588], [9.995, 3.48, 21.62], [3.499, 10.484, 23.211], [0.389, 7.08, 17.736], [2.027, 10.483, 21.819], [7.276, 10.489, 21.822], [1.847, 8.56, 18.115], [0.911, 1.734, 22.101], [7.059, 3.688, 13.172], [0.913, 8.734, 22.104], [2.354, 8.735, 23.634], [2.354, 1.737, 23.627], [8.751, 3.484, 23.209], [0.913, 5.233, 22.102], [7.209, 5.344, 17.582], [5.868, 0.309, 17.69], [2.999, 3.739, 18.549], [6.164, 8.738, 22.11], [5.466, 5.238, 19.953], [9.684, 7.056, 19.523], [0.547, 3.172, 17.625], [4.747, 10.487, 21.628], [4.824, 7.081, 19.402], [10.237, 6.298, 15.788], [8.75, 10.486, 23.211], [7.607, 5.235, 23.638], [2.001, 1.742, 18.26], [10.048, 1.735, 23.58], [4.797, 5.236, 23.587], [2.025, 6.984, 21.82], [6.16, 1.737, 22.111], [2.943, 6.753, 18.672], [0.879, 10.421, 17.954], [3.499, 6.983, 23.212], [3.497, 3.484, 23.211], [9.934, 10.473, 19.473], [9.994, 6.983, 21.62], [4.797, 8.734, 23.584], [3.024, 1.214, 16.621], [2.354, 5.234, 23.633], [8.795, 1.523, 16.039], [5.896, 8.717, 20.013], [8.753, 6.985, 23.212], [7.607, 8.741, 23.638], [3.776, 9.268, 18.53], [4.756, 3.327, 19.512], [0.606, 5.387, 19.845], [4.746, 6.985, 21.627], [10.049, 5.232, 23.577], [4.746, 3.484, 21.629], [2.026, 3.486, 21.816], [10.049, 8.73, 23.58], [0.678, 2.113, 15.158], [8.847, 8.794, 19.056], [8.432, 3.65, 17.328], [3.611, 1.467, 19.447], [4.178, 10.018, 16.522], [0.764, 1.575, 19.959], [7.275, 6.988, 21.828], [7.225, 1.917, 17.456], [1.703, 5.204, 18.183], [2.508, 8.855, 16.279], [5.807, 6.837, 17.746], [9.662, 4.383, 15.086], [4.349, 3.761, 13.968], [5.984, 3.632, 14.544], [0.807, 8.678, 19.97], [5.375, 9.057, 15.469], [6.003, 3.505, 17.976], [6.266, 5.066, 15.591], [8.56, 1.194, 18.771], [9.449, 3.473, 19.495], [2.287, 3.631, 14.695], [9.943, 2.912, 16.089], [6.245, 2.16, 15.54], [10.448, 7.565, 14.392], [1.002, 10.232, 15.139], [7.644, 4.858, 11.405], [6.076, 1.783, 20.008], [4.859, 6.928, 15.452], [7.224, 8.629, 17.009], [1.483, 5.306, 16.207]]}, "structure_after_r2SCAN": {"cell_angstrom": [10.5, 10.5, 29.0], "elements": "Si O Si Si Si O O O O Si O O Si O O O O O Si O O Si O O Si Si O Si O Si O O O O Si O O Si O Si O O O Si Si O Si Si Si O Si O O O Si O O O O O O O O Si O O O O O Si O O Hf O Hf O O O O O O Hf O O O Hf Hf O Hf O O Hf Hf Hf O O Hf O Hf O O Hf Hf Hf O Hf O O O Hf O O Hf Hf Hf O O O O O O Hf O O Hf O O O O O O O O O O Hf O O Hf Hf O O O O Mo O O O O O Na Na Mo O O Na Na O Na Na O", "tags": "00001001110001000001110011011001110110111000011011000011100110111100100022121212221221212222211121112112212222112212212112211122222111111211111111111111111111111", "positions_angstrom": [[8.664, 9.329, 6.356], [10.185, 8.838, 6.295], [7.684, 6.596, 6.209], [7.259, 2.282, 8.634], [7.896, 8.836, 11.712], [2.057, 10.131, 6.277], [5.978, 1.662, 7.841], [2.722, 5.485, 11.316], [4.448, 7.385, 12.068], [2.807, 2.387, 9.177], [9.453, 3.037, 5.362], [3.985, 9.291, 7.752], [4.941, 5.082, 6.382], [10.142, 10.365, 9.551], [10.035, 4.465, 7.611], [1.264, 8.725, 8.34], [8.048, 9.364, 7.876], [1.68, 3.224, 8.408], [7.469, 8.053, 8.675], [3.724, 9.851, 12.647], [3.59, 7.291, 9.589], [2.16, 9.984, 12.205], [6.226, 5.941, 5.866], [8.746, 0.332, 5.745], [5.268, 4.358, 9.288], [3.964, 6.388, 10.889], [8.416, 2.32, 7.519], [9.193, 0.748, 10.527], [4.186, 3.188, 9.412], [5.539, 1.998, 6.295], [4.389, 0.881, 6.025], [0.396, 6.121, 12.443], [0.156, 8.038, 10.818], [7.889, 1.419, 9.833], [3.386, 0.126, 7.066], [2.242, 2.076, 10.624], [0.486, 4.896, 10.073], [2.026, 5.938, 6.229], [8.608, 10.283, 11.674], [4.884, 8.968, 11.932], [6.779, 3.727, 9.242], [6.88, 1.986, 5.372], [7.811, 8.13, 5.607], [4.512, 8.522, 9.053], [0.859, 4.606, 8.525], [10.109, 1.902, 11.201], [1.115, 2.138, 11.76], [1.22, 8.806, 6.719], [1.181, 5.065, 11.551], [5.224, 5.384, 10.549], [9.922, 4.499, 5.982], [8.8, 5.603, 5.586], [1.813, 5.718, 7.83], [5.887, 7.891, 8.534], [0.003, 7.734, 12.623], [1.135, 3.645, 12.359], [6.43, 9.052, 12.373], [4.932, 5.23, 7.985], [3.539, 5.602, 5.763], [2.02, 9.828, 10.596], [1.603, 0.932, 12.732], [0.9, 5.006, 5.466], [4.85, 9.425, 10.356], [0.737, 9.158, 9.823], [7.787, 8.136, 10.234], [8.816, 7.829, 12.535], [4.967, 3.49, 6.071], [1.839, 7.519, 5.976], [1.199, 8.903, 12.908], [8.409, 1.913, 5.948], [7.998, 6.759, 7.823], [3.024, 1.074, 8.31], [5.852, 5.069, 21.812], [6.964, 3.319, 21.521], [4.815, -0.121, 19.245], [9.685, 10.317, 21.324], [7.981, 5.574, 18.935], [7.294, 1.57, 23.335], [8.19, 6.368, 16.263], [4.485, 1.567, 23.287], [9.684, 3.312, 21.32], [3.188, 10.316, 22.91], [0.131, 6.891, 17.454], [1.716, 10.316, 21.518], [6.965, 10.321, 21.522], [1.599, 8.384, 17.84], [0.6, 1.566, 21.801], [6.812, 3.582, 12.84], [0.602, 8.566, 21.803], [2.043, 8.568, 23.333], [2.043, 1.569, 23.326], [8.44, 3.317, 22.908], [0.602, 5.065, 21.802], [6.938, 5.183, 17.279], [5.578, 0.165, 17.375], [2.722, 3.558, 18.238], [5.853, 8.571, 21.81], [5.195, 5.07, 19.642], [9.402, 6.881, 19.229], [0.264, 2.99, 17.314], [4.436, 10.319, 21.327], [4.557, 6.914, 19.103], [10.013, 6.145, 15.526], [8.439, 10.319, 22.91], [7.296, 5.068, 23.338], [1.699, 1.566, 17.989], [9.737, 1.568, 23.28], [4.486, 5.068, 23.286], [1.714, 6.816, 21.52], [5.849, 1.57, 21.811], [2.676, 6.575, 18.385], [0.595, 10.241, 17.65], [3.188, 6.816, 22.912], [3.186, 3.316, 22.91], [9.64, 10.289, 19.166], [9.683, 6.816, 21.32], [4.486, 8.566, 23.283], [2.72, 1.086, 16.297], [2.043, 5.066, 23.332], [8.507, 1.399, 15.701], [5.617, 8.549, 19.712], [8.442, 6.817, 22.911], [7.296, 8.573, 23.337], [3.503, 9.102, 18.254], [4.48, 3.161, 19.206], [0.312, 5.208, 19.554], [4.435, 6.817, 21.327], [9.738, 5.065, 23.276], [4.435, 3.317, 21.328], [1.715, 3.318, 21.515], [9.738, 8.562, 23.279], [0.373, 1.956, 14.844], [8.564, 8.613, 18.737], [8.158, 3.494, 17.029], [3.331, 1.291, 19.133], [3.904, 9.881, 16.223], [0.46, 1.405, 19.651], [6.964, 6.82, 21.527], [6.956, 1.76, 17.115], [1.434, 5.034, 17.914], [2.261, 8.689, 16.018], [5.526, 6.675, 17.436], [9.367, 4.26, 14.77], [4.096, 3.557, 13.637], [5.733, 3.482, 14.208], [0.516, 8.509, 19.668], [5.08, 8.919, 15.148], [5.715, 3.337, 17.656], [5.975, 4.907, 15.274], [8.277, 1.0, 18.429], [9.159, 3.284, 19.191], [2.328, 3.09, 14.911], [9.661, 2.785, 15.762], [5.983, 2.008, 15.205], [10.357, 7.597, 14.339], [0.649, 10.053, 15.054], [7.718, 5.081, 11.501], [5.788, 1.624, 19.709], [4.547, 6.783, 15.195], [6.971, 8.47, 16.726], [1.223, 5.098, 15.936]]}, "run_times": ["melt and quench of 2 cells with the learned potential PET-MAD, 64 runs (161 atoms): 1,928 to 7,036 s each on 4 vCPUs (AMD EPYC, Intel Xeon).", "r²SCAN relaxation, 127 runs (161 atoms): 103 to 718 s each on 16 vCPUs (AMD EPYC, Intel Xeon).", "HSE06 single point, 4 runs (161 atoms): 745 to 790 s each on 16 vCPUs (AMD EPYC, Intel Xeon)."]}